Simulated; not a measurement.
{"formula": "AgSbO3", "space_group": "Fd-3m", "property": "relaxed structure and ground state", "method": {"name": "rev-vdW-DF2", "program": "VASP 6.6.1", "in_general": "The crystal is relaxed with density functional theory in VASP, a plane-wave PAW code, using rev-vdW-DF2, a nonlocal van der Waals functional, with spin. DFT starts from a learned potential's guess (PET-MAD or PET-OMat) where that lies near the starting structure, and from the starting structure too where the guess goes far. A few collinear magnetic orders are tried wherever a moment survives, and the relaxation keeps the starting symmetry unless such an order lowers it. All this is at 0 K, for perfectly ordered crystals, without zero-point energy, spin–orbit coupling or a Hubbard U. VASP gives the energies, forces and stresses, and our own optimiser moves the atoms and the cell, with the stress corrected for the finite cutoff."}, "values": {"volume_Å3_per_atom": 13.92, "density_g_per_cm3": 6.62, "formation_energy_eV_per_atom": -1.041, "band_gap_eV": 0.15, "least_direct_gap_eV": 0.15, "magnetic_order": "none"}, "structure": {"origin_choice": 2, "cell": {"a": 10.366}, "sites": [["Ag", "16c", 0, 0, 0], ["Sb", "16d", 0.5, 0.5, 0.5], ["O", "48f", 0.4237, 0.125, 0.125]], "relaxed_in": "rev-vdW-DF2", "starting_structure": "a measured one from the Crystallography Open Database", "before_relaxation": {"space_group": "Fd-3m", "origin_choice": 2, "cell": {"a": 10.244}, "sites": [["Ag", "16c", 0, 0, 0], ["Sb", "16d", 0.5, 0.5, 0.5], ["O", "48f", 0.426, 0.125, 0.125]]}}, "measured": ["Measured at 298 K: a = 10.244 Å (Laurita et al., Inorganic Chemistry, 2013; COD 4336321). The relaxed volume is 3.6% larger. In the measured cell, the relaxed fractional coordinates put every atom within 0.03 Å of its measured place."], "notes_on_the_results": {"notes": ["Relaxed AgSbO₃: space group Fd-3m, 20 atoms in the primitive cell, 13.92 Å³ per atom, 6.62 g/cm³", "Neighbours: Ag has 6 O at 2.57 Å. Sb has 6 O at 2.00 Å [SbO₆ octahedron, angles 85 to 95°]. O has 2 Sb at 2.00 Å (133° apart) and 2 Ag at 2.57 Å. The shortest Ag–Ag distance is 3.67 Å, Ag–Sb 3.67 Å and Sb–Sb 3.67 Å.", "Formation energy: −1.041 eV per atom, from fcc Ag (space group Fm-3m), rhombohedral Sb (space group R-3m) and O₂ molecules.", "Magnetism: no moments. No lower state came from starting with parallel or opposed spins.", "Band gap (rev-vdW-DF2): 0.15 eV, direct, at Γ. The valence bands are as high at L, to within 0.01 eV."]}, "run_times": {"this_calculation": ["VASP, rev-vdW-DF2 single point, 4 runs (20 atoms): from 47 s (3×3×3 k-mesh, light settings) to 3.0 min (4×4×4 k-mesh) on 32 vCPUs (AMD EPYC), summing to 6.3 min.", "The learned potential PET-OMat, finite-difference Hessian to precondition DFT's relaxation, 2 runs (20 atoms): 7 to 9 s each on 4 vCPUs.", "VASP, rev-vdW-DF2 relaxation, 2 runs (20 atoms, 4×4×4 k-mesh): 3.5 min (3 steps) and 5.1 min (4 steps) on 32 vCPUs (AMD EPYC).", "VASP, rev-vdW-DF2 single point with band energies (20 atoms, 4×4×4 k-mesh, bands at 44 k-points): 6.1 min on 32 vCPUs (AMD EPYC).", "Together these used 11 vCPU-hours."]}}